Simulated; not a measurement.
{"formula": "LaMn2GeP", "space_group": "I4mm", "property": "altermagnetism and spin splitting", "method": {"name": "r²SCAN", "program": "dft", "known_error": "Its classing of a given order agreed with a second analysis for all 137 antiferromagnets in our tests, so it is as sure as the calculated order and structure."}, "notes": ["These values belong to the calculated collinear order, which may well not be the real one, and another order would have others.", "In the calculated order, spins are opposed in all of the Mn–Mn pairs at 2.89 Å and in none at 4.09 Å. The real crystal's pattern can be another.", "The remaining notes are on the crystal's structure and ground state.", "r²SCAN can give a metal moments that are too large, or that the real one lacks, and can choose the wrong order.", "r²SCAN's large moments on Mn made several metals' volumes over 5% too large in our tests."], "values": {"is_altermagnet": false, "largest_spin_moment_within_a_sphere_μB": 3.55, "best_other_order_less_best_altermagnet_meV_per_magnetic_atom": -29}, "structure": {"cell": {"a": 4.088, "c": 11.198}, "sites": [["La", "2a", 0, 0, 0], ["Mn", "4b", 0, 0.5, 0.2453], ["Ge", "2a", 0, 0, 0.3758], ["P", "2a", 0, 0, 0.6254]], "relaxed_in": "r²SCAN", "starting_structure": "a calculated one from the Open Quantum Materials Database"}, "ground_state": {"method": "r²SCAN", "program": "dft", "energy_above_hull_meV_per_atom": 36, "magnetic_order": "antiferromagnetic"}, "notes_on_the_results": {"notes": ["It isn't an altermagnet, since a translation takes one spin's atoms to the other's, which makes the two spins' bands the same at every k-point. Of the orders that were searched, the best altermagnet lies 29 meV per Mn higher. That compares the best order of each sort on the structure and k-points of the search's rougher runs, and so leaves out what each gains by relaxing."]}}